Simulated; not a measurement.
{"formula": "Na2Mn(SO4)2", "space_group": "C2/c", "property": "orbital make-up of the electronic states", "method": {"name": "r²SCAN+U (U = 1.7 eV on Mn), with Löwdin's projections of the states", "program": "our DFT code", "known_error": "In our tests on eleven compounds of Cr to Ni, VASP's U, which acts on other orbitals than our DFT code's, gave the d states 1 to 9 points more of the valence edge, in one made the lowest empty state another band's, and moved the d states' centre up by up to 0.4 eV and the anion's p down by up to 0.6 in the five where those were compared, while another choice of orbitals often changes a share by 10 to 60% of itself."}, "notes": ["Our DFT code projects the states on free atoms' orbitals, made orthogonal by Löwdin's method, and our own script averages over energy, so counts and shares are approximate.", "A shell's centre is the mean energy of the middle 80% of its filled states, over all its element's atoms, and its marks are the means around their 10% and 90% points. Its count includes its share of the bonds, so a formally empty shell has one too.", "What a shell has below the lowest energy that is counted, as in the 2s bands of N, O and F, is left out, so its count can be short.", "Energies are from the valence-band top, and states are counted down to −12 eV. A shell may have gaps between its marks, so its centre is a mean and needn't be a level. Weight in a distant band can pull a mark far out, and the centre too.", "The U lowers the filled states of the shell that it acts on and raises the empty ones, so these figures depend on its size.", "The shares of the highest filled and the lowest empty state are means over any states that are degenerate with them. Those within 0.3 eV can differ, since a flatter band nearby can outweigh that state.", "The remaining notes are on the crystal's structure and ground state.", "In our tests on oxides of divalent Mn or Ni, the gap in r²SCAN with a U was mostly too narrow, by up to 1.8 eV.", "r²SCAN+U can choose the wrong magnetic order, or give one to a crystal that really has none."], "caution": "Some of these results are doubtful; see the notes after them.", "structure": {"cell": {"a": 10.067, "b": 8.132, "c": 8.676, "beta": 116.68}, "sites": [["Na", "8f", 0.137, 0.0532, 0.4404], ["Mn", "4e", 0, 0.5789, 0.25], ["S", "8f", 0.1901, 0.2865, 0.1872], ["O", "8f", 0.1111, 0.1277, 0.141], ["O", "8f", 0.1464, 0.3949, 0.0357], ["O", "8f", 0.1464, 0.2389, 0.7308], ["O", "8f", 0.1543, 0.369, 0.3173]], "relaxed_in": "r²SCAN+U (U = 1.7 eV on Mn)", "starting_structure": "a measured one from the Crystallography Open Database"}, "values": {"filled_shells": {"Mn 3d": {"electrons_per_atom": 5.1, "centre_eV": -1.91, "lower_mark_eV": -4.6, "upper_mark_eV": -0.3}, "S 3p": {"electrons_per_atom": 1.2, "centre_eV": -6.99, "lower_mark_eV": -7.5, "upper_mark_eV": -4.8}, "O 2p": {"electrons_per_atom": 5.0, "centre_eV": -3.71, "lower_mark_eV": -7.6, "upper_mark_eV": -1.3}}, "shares_within_0.3_eV_of_the_valence_band_top_percent": {"Mn 3d": 51, "O 2p": 45, "S 3p": 1, "the rest": 4}, "shares_within_0.3_eV_of_the_conduction_band_bottom_percent": {"Mn 3d": 22, "O 2p": 3, "S 3p": 1, "the rest": 74}, "shares_of_the_highest_filled_state_percent": {"Mn 3d": 49, "O 2p": 47, "S 3p": 1, "the rest": 3}, "shares_of_the_lowest_empty_state_percent": {"Mn 3d": 7, "O 2p": 2, "the rest": 91}}, "ground_state": {"method": "r²SCAN+U", "program": "our DFT code", "energy_above_hull_meV_per_atom": 1, "magnetic_order": "antiferromagnetic"}, "notes_on_the_results": {"notes": ["The rest of the states lies in shells that aren't named, such as most elements' outer s, or in no orbital, as between the atoms. At the conduction-band bottom it is so large that the named shells are a poor description. Most metals' empty p shells aren't projected on, so their neighbours' counts and shares take in part of that weight."]}, "run_times": {"this_property": ["Our DFT code, r²SCAN+U single point with density of states (52 atoms, 36 k-points, 7×7×7 k-mesh for the density of states, spin-polarised): 4.5 min on 16 vCPUs (AMD EPYC)."]}}